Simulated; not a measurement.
{"formula": "HfTi5Fe6", "space_group": "Cmmm", "property": "orbital make-up of the electronic states", "method": {"name": "r²SCAN, with Löwdin's projections of the states", "program": "our DFT code", "known_error": "In our tests on 61 crystals, our DFT code and VASP agreed within 0.05 eV on a centre and 1 point on a share nine times in ten, but another choice of orbitals often changes a share by 10 to 60% of itself, and typically moves a centre by 0.1 eV, or by 0.3 for an early metal's d and 0.7 for a metal's p."}, "notes": ["Our DFT code projects the states on free atoms' orbitals, made orthogonal by Löwdin's method, and our own script averages over energy, so counts and shares are approximate.", "A shell's centre is the mean energy of the middle 80% of its filled states, over all its element's atoms, and its marks are the means around their 10% and 90% points. Its count includes its share of the bonds, so a formally empty shell has one too.", "Energies are from the Fermi level, and states are counted down to −12 eV, or −17 for Hf 5d and Ti 3d. A shell may have gaps between its marks, so its centre is a mean and needn't be a level. Weight in a distant band can pull a mark far out, and the centre too.", "Densities of states are of both spins, and are converged to about 5%, except beside narrow peaks and in dips. Those at the Fermi level are averaged over about 0.1 eV, so beside a steep edge they take in its tail.", "The rest of the states lies in shells that aren't named, such as most elements' outer s, or in no orbital, as between the atoms. Most metals' empty p shells aren't projected on, so their neighbours' counts and shares take in part of that weight.", "These states are calculated without spin–orbit coupling, which would split Hf 5d.", "The remaining notes are on the crystal's structure and ground state.", "r²SCAN puts the magnetic metals Cr, Fe and Co too low in energy beside many of their compounds, so one that has been made can seem unstable, most of all where that element is among its competing phases."], "structure": {"cell": {"a": 4.202, "b": 12.609, "c": 5.943}, "sites": [["Hf", "2a", 0, 0, 0], ["Ti", "2d", 0, 0, 0.5], ["Ti", "4i", 0, 0.3307, 0], ["Ti", "4j", 0, 0.3331, 0.5], ["Fe", "4l", 0, 0.5, 0.2577], ["Fe", "8n", 0, 0.1694, 0.2537]], "relaxed_in": "r²SCAN", "starting_structure": "a calculated one from the Alexandria database"}, "values": {"filled_shells": {"Hf 5d": {"electrons_per_atom": 3.3, "centre_eV": -2.89, "lower_mark_eV": -4.4, "upper_mark_eV": -1.4}, "Ti 3d": {"electrons_per_atom": 2.9, "centre_eV": -2.46, "lower_mark_eV": -4.0, "upper_mark_eV": -1.2}, "Fe 3d": {"electrons_per_atom": 7.0, "centre_eV": -2.08, "lower_mark_eV": -3.4, "upper_mark_eV": -1.2}}, "states_at_the_fermi_level_per_eV_per_atom": 0.17, "mean_states_per_eV_per_atom_in_ranges_from_the_fermi_level": {"−1.5 to 0 eV": 0.84, "−0.3 to 0 eV": 0.17, "0 to 0.3 eV": 0.23, "0 to 1.5 eV": 1.41}, "shares_at_the_fermi_level_percent": {"Ti 3d": 39, "Fe 3d": 34, "Hf 5d": 5, "the rest": 21}, "states_at_the_fermi_level_per_eV_per_atom_of_its_element": {"Hf 5d": 0.11, "Ti 3d": 0.16, "Fe 3d": 0.11}}, "ground_state": {"method": "r²SCAN", "program": "our DFT code", "energy_above_hull_meV_per_atom": 33, "magnetic_order": "none"}, "notes_on_the_results": {"notes": ["Within 1.5 eV of the Fermi level the density of states, per eV and atom and averaged over about 0.1 eV, is highest (2.98) at the lower end of that range. Within 1.5 eV of the Fermi level it is lowest (0.16) at −0.05 eV."]}, "run_times": {"this_property": ["Our DFT code, r²SCAN single point with density of states (12 atoms, 486 k-points, 3,179-point k-mesh for the density of states): 55 s on 16 vCPUs (AMD EPYC)."]}}